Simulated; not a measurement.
{"subject": "Diffusion of one Sb adatom at a close-packed step of Ag(100)", "series": ["Adatoms at a close-packed step of Ag(100), in which the adatom changes", "Sb adatoms at a close-packed step of metals' fcc (100) faces, in which the substrate's metal changes"], "substrate": "The cell has Ag₈₀ and one adatom, in 11.53 × 13.21 Å at 84°, and is 24.0 Å high. It was cut from the fcc crystal (a = 4.077 Å in r²SCAN+rVV10), with close-packed rows along x, and its lowest 40 atoms are held. The slab is the vicinal (9 1 1) face, whose straight steps have no kinks and lie only four or five rows apart. The clean slab was relaxed in each semilocal method, also from one random shake, which found nothing lower by over 0.02 eV. No other reconstruction was tried, whatever the real face does.", "method": {"r²SCAN+rVV10": "Plane-wave PAW in the DFT code, with a cutoff of 450 eV (the middle of a smooth one), 3 × 3 k-points centred on Γ, Gaussian smearing of 0.15 eV extrapolated to zero, and a dipole correction. Spin is collinear, with a free moment. Each site and saddle is converged to 0.03 eV/Å on DFT's own forces, and each saddle's DFT curvature along its path is negative or nearly zero, unless a doubt says otherwise. Forces had an SCF tolerance of 1e-6 eV an atom, which is looser than the default. Each energy had the default, and the program's search for lower electronic states.", "PBEsol": "Converged in the same way at its own lattice constant (-0.6%), with a cutoff of 420 eV. Its points began at r²SCAN+rVV10's, and it had no search of its own for other sites or paths.", "RPBE": "Converged in the same way at its own lattice constant (+3.3%), with a cutoff of 420 eV. Its points began at r²SCAN+rVV10's, and it had no search of its own for other sites or paths.", "search": "The learned potential PET-MAD-S v1.6.0, corrected to this case's 26 r²SCAN+rVV10 points, proposed the structures. From 19 unlike places it found 4 sites and traced 6 paths between sites, and 1 exchange with one surface atom, of which DFT followed the lowest if it came within about 0.6 eV of the hops. Every energy here is DFT's, but which sites a saddle joins, and the stability of each point in other directions, rest on that corrected potential.", "left_out": "The energies have no zero-point or thermal part, and no spin–orbit coupling. The cell is neutral, and the surface has no defects but those named."}, "known_errors": ["Against 5 measured barriers along steps, r²SCAN+rVV10's median error is 35% (0.27 eV), and against 10 measured Ehrlich–Schwoebel barriers it is 0.15 eV (120% of their mean size), with 0.68 eV the worst. PBEsol's are 39% and 136%, and RPBE's 30% and 98%. Always guessing the median measured value would err by 18% and 0.05 eV (44%), so both miss our marks. It was noticed afterwards that one measured descent probably counts from a trap at the step's brink. Counted so, r²SCAN+rVV10's median error falls to 0.10 eV (85%), which still misses. Real steps have kinks, at which descent can be easier. On flat faces, mostly of metals, r²SCAN+rVV10's barriers have a median error of 26% against 87 measurements, which misses our mark of 20%.", "Against 26 measured adsorption energies of metal atoms, nearly all on metals, r²SCAN+rVV10's median error is 26% (0.53 eV; always guessing the measured median gives 15%), and it binds too strongly in 21. That misses our mark of 10%.", "A harder search from other starts, begun on another potential, was made for 7 random cases of this sort (1 slower one had not ended, and may do worse). It changed none of 27 barriers by over 0.03 eV, and 1 more had a value in only one of the searches. Rearranged structures are only met by chance, and it met one over 0.1 eV below the usual search's lowest in none of those cases.", "In 4 random cases at steps, one more layer with a finer k-mesh and more vacuum changed barriers by a mean of 0.02 eV (4% of their mean size) and at most 0.05 eV, and adsorption energies by a mean of 0.01 eV (1% or less of their mean size) and at most 0.01 eV. It changed one case's Ehrlich–Schwoebel barriers by more, from +0.09 to -0.06 eV by a hop, and from -0.07 to -0.16 by exchange. Wider terraces weren't tried. "], "meanings": "An adsorption energy is from the clean slab and the free atom, and is negative where the atom binds. The terrace's hop runs along the step, between the first and second rows behind the edge's own. A barrier for descending counts from the lowest site at the brink, or from the terrace's if the brink has none. An Ehrlich–Schwoebel barrier is the descent's saddle less that of the terrace's hop. In an exchange the adatom takes the place of an atom of the edge, and pushes it out to the step's foot. Exchange on the terrace and along the foot isn't covered, though on some (100) faces it is the terrace's easier move.", "energies_eV": {"barrier for hopping on the terrace": {"r²SCAN+rVV10": 0.785, "PBEsol": 0.816, "RPBE": 0.737}, "barrier for hopping along the step's foot": {"r²SCAN+rVV10": 0.376, "PBEsol": 0.4, "RPBE": 0.346}, "barrier for descending by a hop": {"r²SCAN+rVV10": 1.185, "PBEsol": 1.223, "RPBE": 1.046}, "Ehrlich–Schwoebel barrier, by a hop": {"r²SCAN+rVV10": 0.39, "PBEsol": 0.385, "RPBE": 0.3}, "barrier for descending by exchange": {"r²SCAN+rVV10": 0.546, "PBEsol": 0.571, "RPBE": 0.482}, "Ehrlich–Schwoebel barrier, by exchange": {"r²SCAN+rVV10": -0.249, "PBEsol": -0.266, "RPBE": -0.264}, "energy at the step's foot, from the terrace": {"r²SCAN+rVV10": -0.203, "PBEsol": -0.207, "RPBE": -0.074}, "adsorption energy at the step's foot": {"r²SCAN+rVV10": -3.488, "PBEsol": -3.772, "RPBE": -2.611}}, "agreement_between_methods": ["The barrier for hopping along the step's foot spans 0.054 eV among these 3 methods, or 14% of their mean size.", "The adsorption energy at the step's foot spans 1.161 eV among these 3 methods, or 35% of their mean size.", "Of descent by a hop and descent by exchange, descent by exchange is lower in r²SCAN+rVV10, PBEsol and RPBE.", "They agree on the sign of each energy that more than one of them gives."], "rates_per_second": {"about": "At 25, 100, 250 and 400 °C, for crossing one copy of that saddle from the site that its barrier counts from, by transition-state theory with no tunnelling or recrossing. Every method takes r²SCAN+rVV10's prefactors, which treat the adatom alone, on a held slab, as a quantum harmonic oscillator. The prefactors haven't been checked against measurements, and an error of 0.1 eV in a barrier changes a rate 49-fold at 25 °C and 5.6-fold at 400 °C.", "hopping on the terrace": {"prefactor": "2.3e12, 2.3e12, 2.3e12, 2.3e12 (from vibrations of 2.8, 2.8 and 3.7 THz at the site, and 3.1 and 4.2 THz across the saddle)", "r²SCAN+rVV10": "1.2e-1, 5.7e1, 6.2e4, 3.0e6", "PBEsol": "3.7e-2, 2.2e1, 3.1e4, 1.8e6", "RPBE": "7.9e-1, 2.5e2, 1.8e5, 6.9e6", "fastest_over_slowest": "22, 12, 5.8, 3.9"}, "hopping along the step's foot": {"prefactor": "2.4e12, 2.4e12, 2.4e12, 2.4e12 (from vibrations of 2.4, 2.8 and 3.4 THz at the site, and 2.5 and 3.8 THz across the saddle)", "r²SCAN+rVV10": "1.1e6, 2.0e7, 5.8e8, 3.7e9", "PBEsol": "4.2e5, 9.6e6, 3.4e8, 2.4e9", "RPBE": "3.4e6, 5.1e7, 1.1e9, 6.2e9", "fastest_over_slowest": "8.2, 5.4, 3.3, 2.5"}, "descending by a hop": {"prefactor": "2.5e12, 2.5e12, 2.5e12, 2.5e12 (from vibrations of 2.7, 2.8 and 3.8 THz at the site, and 3.0 and 3.9 THz across the saddle)", "r²SCAN+rVV10": "2.3e-8, 2.5e-4, 9.6e0, 3.4e3", "PBEsol": "5.3e-9, 7.6e-5, 4.1e0, 1.7e3", "RPBE": "5.2e-6, 1.9e-2, 2.1e2, 3.7e4", "fastest_over_slowest": "9.8e2, 2.5e2, 51, 21"}, "descending by exchange": {"prefactor": "2.3e12, 2.3e12, 2.3e12, 2.3e12 (assumed to be that for hopping on the terrace, so these rates may be tenfold off or more)", "r²SCAN+rVV10": "1.3e3, 9.6e4, 1.2e7, 1.9e8", "PBEsol": "5.1e2, 4.4e4, 7.2e6, 1.2e8", "RPBE": "1.6e4, 7.0e5, 5.2e7, 5.6e8", "fastest_over_slowest": "32, 16, 7.2, 4.6"}}, "sites_and_saddles_in_r²SCAN+rVV10": {"terrace site": {"nearest_neighbours_A": "3 Ag at 2.73, 1 Ag at 2.74", "distance_beyond_the_edge's_row_A": -4.26, "height_over_the_edge's_row_A": 1.84, "most_displaced_atom_of_the_slab": "Ag, by 0.12 Å", "adatom's_Bader_charge_e": 0.0, "adatom's_Hirshfeld_moment_muB": 0.0, "change_in_the_work_function_eV": 0.21, "atoms_around_the_adatom_A": "Sb 0.00 0.00 0.00; Ag -1.50 -1.21 -1.93; Ag -1.50 1.74 -1.48; Ag 1.51 -1.22 -1.92; Ag 1.51 1.73 -1.48; Ag 0.00 0.59 -3.72"}, "saddle on the terrace": {"energy_over_the_terrace_site_eV": 0.785, "nearest_neighbours_A": "2 Ag at 2.60", "distance_beyond_the_edge's_row_A": -4.23, "height_over_the_edge's_row_A": 2.02, "most_displaced_atom_of_the_slab": "Ag, by 0.27 Å", "adatom's_Bader_charge_e": -0.01, "adatom's_Hirshfeld_moment_muB": 0.0, "change_in_the_work_function_eV": 0.22, "adatom's_rough_share_of_the_motion_along_the_path": 0.91, "atoms_around_the_adatom_A": "Sb 0.00 0.00 0.00; Ag 0.00 1.93 -1.73; Ag 0.01 -1.33 -2.23; Ag 2.84 1.65 -1.65; Ag -2.84 1.66 -1.65; Ag -2.84 -1.14 -2.09; Ag 2.85 -1.16 -2.09"}, "site at the brink": {"energy_over_the_terrace_site_eV": -0.01, "nearest_neighbours_A": "1 Ag at 2.73, 2 Ag at 2.74, 1 Ag at 2.75", "distance_beyond_the_edge's_row_A": -1.35, "height_over_the_edge's_row_A": 1.83, "most_displaced_atom_of_the_slab": "Ag, by 0.10 Å", "adatom's_Bader_charge_e": 0.0, "adatom's_Hirshfeld_moment_muB": 0.0, "change_in_the_work_function_eV": 0.29, "atoms_around_the_adatom_A": "Sb 0.00 0.00 0.00; Ag -1.50 1.69 -1.55; Ag 1.50 1.69 -1.55; Ag -1.49 -1.27 -1.92; Ag 1.50 -1.27 -1.92; Ag 0.00 0.55 -3.73"}, "saddle of the descent by a hop": {"energy_over_the_terrace_site_eV": 1.175, "nearest_neighbours_A": "2 Ag at 2.60", "distance_beyond_the_edge's_row_A": 0.7, "height_over_the_edge's_row_A": 1.93, "most_displaced_atom_of_the_slab": "Ag, by 0.15 Å", "adatom's_Bader_charge_e": 0.03, "adatom's_Hirshfeld_moment_muB": 0.57, "cell's_moment_muB": 0.57, "change_in_the_work_function_eV": 0.32, "adatom's_rough_share_of_the_motion_along_the_path": 0.92, "atoms_around_the_adatom_A": "Sb 0.00 0.00 0.00; Ag -1.59 -0.42 -2.01; Ag 1.59 -0.41 -2.01; Ag 0.00 1.44 -3.56; Ag 1.45 -3.21 -2.38; Ag -1.44 -3.22 -2.38"}, "saddle of the descent by exchange": {"energy_over_the_terrace_site_eV": 0.536, "nearest_neighbours_A": "2 Ag at 2.68, 1 Ag at 2.73, 1 Ag at 3.20", "distance_beyond_the_edge's_row_A": -0.69, "height_over_the_edge's_row_A": 1.21, "most_displaced_atom_of_the_slab": "Ag, by 1.68 Å, with its neighbours 1 Ag at 2.65, 1 Sb at 2.68, 1 Ag at 2.76, 1 Ag at 2.98 Å", "adatom's_Bader_charge_e": -0.02, "adatom's_Hirshfeld_moment_muB": 0.0, "change_in_the_work_function_eV": 0.14, "adatom's_rough_share_of_the_motion_along_the_path": 0.46, "atoms_around_the_adatom_A": "Sb 0.00 0.00 0.00; Ag -0.80 -2.07 -1.50; Ag -0.89 2.46 -0.58; Ag 2.33 0.97 -1.05; Ag 2.14 -1.90 -1.43; Ag 0.73 -0.16 -3.17; Ag -3.41 0.94 -1.07; Ag -2.08 -0.19 -3.22; Ag 0.79 2.68 -2.76"}, "site at the step's foot": {"energy_over_the_terrace_site_eV": -0.203, "nearest_neighbours_A": "2 Ag at 2.80, 2 Ag at 2.81, 1 Ag at 2.87", "distance_beyond_the_edge's_row_A": 2.92, "height_over_the_edge's_row_A": -0.03, "most_displaced_atom_of_the_slab": "Ag, by 0.11 Å", "adatom's_Bader_charge_e": -0.04, "adatom's_Hirshfeld_moment_muB": 0.0, "change_in_the_work_function_eV": 0.14, "atoms_around_the_adatom_A": "Sb 0.00 0.00 0.00; Ag -1.52 -1.07 -2.09; Ag 1.52 -1.07 -2.09; Ag 1.48 1.78 -1.59; Ag -1.48 1.79 -1.58; Ag 0.00 -2.84 -0.38; Ag 0.00 0.64 -3.88; Ag -2.90 -2.89 -0.40; Ag 2.90 -2.90 -0.40"}, "saddle along the step's foot": {"energy_over_the_terrace_site_eV": 0.172, "nearest_neighbours_A": "1 Ag at 2.70, 2 Ag at 2.84, 1 Ag at 2.85", "distance_beyond_the_edge's_row_A": 2.53, "height_over_the_edge's_row_A": 0.36, "most_displaced_atom_of_the_slab": "Ag, by 0.24 Å", "adatom's_Bader_charge_e": -0.05, "adatom's_Hirshfeld_moment_muB": 0.0, "change_in_the_work_function_eV": 0.2, "adatom's_rough_share_of_the_motion_along_the_path": 0.82, "atoms_around_the_adatom_A": "Sb 0.00 0.00 0.00; Ag -0.02 -0.67 -2.61; Ag -0.02 2.14 -1.86; Ag 1.44 -2.34 -0.70; Ag -1.47 -2.34 -0.69; Ag 2.87 -0.58 -2.37; Ag -2.91 -0.58 -2.37; Ag 2.87 2.23 -1.97; Ag -2.91 2.23 -1.97"}}, "clean_surface": {"work_function_eV": {"r²SCAN+rVV10": 4.22, "PBEsol": 4.33, "RPBE": 3.98}}, "free_atom": {"moment_muB": {"r²SCAN+rVV10": 3.0, "PBEsol": 3.0, "RPBE": 3.0}}, "run_times": ["r²SCAN+rVV10 relaxation of a bulk metal in the DFT code (1 atoms): 8 s on 8 vCPUs (AMD EPYC).", "r²SCAN+rVV10 relaxation of a clean slab (80 atoms): 482 s on 16 vCPUs (AMD EPYC).", "search for sites and paths on the learned potential PET-MAD-S v1.6.0 (81 atoms): 395 s on 8 vCPUs (AMD EPYC).", "r²SCAN+rVV10 single points that steer the search in the DFT code, 4 runs (81 atoms): 14 to 20 s each on one H100.", "search for sites and paths on the learned potential PET-MAD-S v1.6.0, corrected to the DFT points so far, 2 runs (81 atoms): 344 to 385 s each on 8 vCPUs (AMD EPYC, Intel Xeon).", "r²SCAN+rVV10 points that settle a minimum, and its search for lower states, in the DFT code, 3 runs (81 atoms): 42 to 47 s each on one H100.", "r²SCAN+rVV10 points that settle a saddle, and its search for lower states, in the DFT code, 4 runs (81 atoms): 60 to 100 s each on one H100.", "r²SCAN+rVV10 single point of a clean slab, with the search for lower states, in the DFT code (80 atoms): 451 s on 16 vCPUs (AMD EPYC).", "r²SCAN+rVV10 states of a free atom in the DFT code (1 atoms): 40 s on 8 vCPUs (AMD EPYC).", "r²SCAN+rVV10 single points for the adatom's vibrations in the DFT code, 6 runs (81 atoms): 23 to 55 s each on one H100.", "PBEsol relaxation of a bulk metal in the DFT code (1 atoms): 8 s on 8 vCPUs (AMD EPYC).", "PBEsol relaxation of a clean slab, 2 runs (80 atoms): 33 to 220 s each on 16 vCPUs (AMD EPYC).", "PBEsol single point of a clean slab, with the search for lower states, in the DFT code (80 atoms): 230 s on 16 vCPUs (AMD EPYC).", "PBEsol states of a free atom in the DFT code (1 atoms): 12 s on 8 vCPUs (AMD EPYC).", "PBEsol points that settle a minimum, and its search for lower states, in the DFT code, 3 runs (81 atoms): 31 to 41 s each on one H100.", "PBEsol points that settle a saddle, and its search for lower states, in the DFT code, 4 runs (81 atoms): 35 to 49 s each on one H100.", "RPBE relaxation of a bulk metal in the DFT code (1 atoms): 8 s on 8 vCPUs (AMD EPYC).", "RPBE relaxation of a clean slab, 2 runs (80 atoms): 33 to 305 s each on 16 vCPUs (AMD EPYC).", "RPBE single point of a clean slab, with the search for lower states, in the DFT code (80 atoms): 247 s on 16 vCPUs (AMD EPYC).", "RPBE states of a free atom in the DFT code (1 atoms): 14 s on 8 vCPUs (AMD EPYC).", "RPBE points that settle a minimum, and its search for lower states, in the DFT code, 3 runs (81 atoms): 33 to 56 s each on one H100.", "RPBE points that settle a saddle, and its search for lower states, in the DFT code, 4 runs (81 atoms): 37 to 44 s each on one H100."]}